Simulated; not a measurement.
{"formula": "Eu2TeI2", "space_group": "P-3m1", "property": "magnetic ground state among collinear orders", "method": {"name": "r²SCAN+rVV10", "program": "dft", "known_error": "On compounds whose moments are Eu's in our tests, it told rightly whether a magnet has a net moment or is an antiferromagnet in 40 of 65, gave a net moment to 25 of the 51 antiferromagnets, and gave moments to all 6 that have no magnetic order. Its competing phases and elements may have used any of our builds. Put on one zero, their energies agreed within 0.13 meV per atom in nine of ten, but about one magnetic run in fifty ended in another state."}, "notes": ["The moments are spins alone, and a site's is that within a sphere whose radius is about 0.4 of its atom's shortest bond.", "The values with spin–orbit coupling rest on a further run, with no atom moved and the spins started along c. All the others leave it out.", "r²SCAN can make the volume of a compound of divalent Eu 5% too small.", "r²SCAN puts europium's filled 4f states too high, so the real gap may be much wider than r²SCAN's.", "The ground state's two gaps alone don't show whether spin–orbit coupling has inverted the bands.", "With spin–orbit coupling a gap in r²SCAN+rVV10 is usually too narrow, unless the bands are inverted, so it needn't be nearer the real one than the gap without."], "caution": "Some of these results are doubtful; see the notes after them.", "values": {"magnetic_order": "ferromagnetic", "kind_of_order_is_decided_in_this_method": false, "net_moment_μB_per_formula_unit": 14.0, "magnetisation_T": 0.82, "site_moments_μB": {"Eu": 6.91, "Te": -0.07, "I": -0.04}, "with_spin_orbit": {"sizes_of_spin_moments_μB": {"Eu": 6.88}, "net_spin_moment_μB_per_formula_unit": 13.96}, "without_it_on_the_same_k_points": {"sizes_of_spin_moments_μB": {"Eu": 6.91}, "net_spin_moment_μB_per_formula_unit": 14.0}, "list_of_orders": [{"order": "parallel spins", "energy_meV_per_magnetic_atom": 0}, {"order": "spins opposed in none of the Eu–Eu pairs at 4.62 Å, none at 6.54 Å and all at 7.50 Å", "energy_meV_per_magnetic_atom": 0.0}, {"order": "spins opposed in 1/3 of the Eu–Eu pairs at 4.62 Å, all at 6.54 Å and none at 7.50 Å", "energy_meV_per_magnetic_atom": 3.1}, {"order": "spins opposed in 1/3 of the Eu–Eu pairs at 4.62 Å, all at 6.54 Å and all at 7.50 Å", "energy_meV_per_magnetic_atom": 3.3}]}, "structure": {"cell": {"a": 4.624, "c": 10.78}, "sites": [["Eu", "2d", "1/3", "2/3", 0.1752], ["Te", "1a", 0, 0, 0], ["I", "2d", "1/3", "2/3", 0.6563]], "relaxed_in": "r²SCAN+rVV10", "starting_structure": "a calculated one, made by putting other elements into a structure from the Materials Project or the Crystallography Open Database and relaxing it with the learned potential PET-OMat"}, "ground_state": {"method": "r²SCAN+rVV10", "program": "dft", "energy_above_hull_meV_per_atom": 10}, "notes_on_the_results": {"notes": ["By their coarse meshes of k-points, the list's energies can be several meV off.", "The magnetic order is undecided, since the lowest states are too close to rank with confidence. One of them has opposed spins and no net moment, and the values are for another. The pairs that Te bridges at over 140° are Eu–Te–Eu at 6.54 Å (180°).", "This is the lowest state found from nine collinear starts. The list's distances and energies, per Eu, are from rougher runs with fewer k-points, on the structure relaxed from parallel spins. With the full k-points, and relaxed only where that promised a gain, the best other state lies 0.1 meV per Eu higher. The gap depends on the order: in r²SCAN+rVV10 and on the same k-points, another state, with opposed spins and no net moment, has a gap that is 0.09 eV wider. In the rougher runs, an opposed order at +3.1 meV per Eu has a gap in r²SCAN+rVV10 that is 0.22 eV wider than parallel spins'. The list leaves out further states, from +3.5 up."]}}